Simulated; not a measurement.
{"formula": "Sr3Fe3SbSi2O14", "space_group": "P321", "property": "surface energy and band edges", "of": {"face": "(1 0 -1 1)", "terminations": ["FeO (out of FeO2), with SrO at 0.25 Å beneath it as cut", "O (out of FeO2), with SrO at 0.26 Å beneath it as cut"]}, "method": {"name": "r²SCAN+U (U = 2.5 eV on Fe) on a slab", "program": "dft"}, "notes": ["The cut shares one plane's atoms unevenly between the two sides, and a face that ends in a whole plane can have very different values.", "The cut breaks 13.5 Sr–O (2.56 to 2.95 Å) and 5.4 Fe–O (1.87 to 1.90 Å) bonds per nm², for the two new faces together.", "The slab's two sides differ, so its energy and stress are their means, and any pair of numbers is in the order of the terminations.", "With a U, the d or f electrons at a face may have several states, and no other was sought.", "The slab is bare and stoichiometric. A learned potential (PET-OMat) chose its cut and starting positions, from which r²SCAN+U relaxed it, with its middle held.", "The values leave out spin–orbit coupling.", "The remaining notes are on the crystal's structure and ground state.", "In our tests on oxides, the gap in r²SCAN with a U missed measured ones by 0.5 eV on average, and was about as often too wide as too narrow.", "r²SCAN+U can choose the wrong magnetic order, or give one to a crystal that really has none."], "caution": "The crystal's structure or ground state is in some doubt; see the notes after the results.", "structure": {"cell": {"a": 8.329, "c": 5.166}, "sites": [["Sr", "3e", 0.4324, 0, 0], ["Fe", "3f", 0.7515, 0, 0.5], ["Sb", "1a", 0, 0, 0], ["Si", "2d", "1/3", "2/3", 0.4628], ["O", "2d", "1/3", "2/3", 0.7726], ["O", "6g", 0.0888, 0.2201, 0.7731], ["O", "6g", 0.168, 0.6932, 0.3315]], "relaxed_in": "r²SCAN+U (U = 2.5 eV on Fe)", "starting_structure": "a calculated one from the Materials Cloud three-dimensional crystals database, as copied in the data set Massive Atomic Diversity", "slab": {"atoms": 115, "thickness_A": 21.0, "surface_cell": {"a": 8.33, "b": 9.8, "gamma": 64.9}}}, "values": {"mean_surface_energy_J_per_m2": null, "ionisation_energy_eV": null, "electron_affinity_eV": null}, "ground_state": {"method": "r²SCAN+U", "program": "dft", "energy_above_hull_meV_per_atom": 0, "magnetic_order": "ferrimagnetic", "kind_of_order_is_decided_in_this_method": false}, "notes_on_the_results": {"notes": ["The slab, or the cell that it's set against, may not have kept the crystal's state of spins and orbitals, since the slab has under a quarter of that cell's gap. More than 3.5 Å below the face, neighbouring atoms move 0.5 Å against each other as the slab relaxes, so it may no longer be a piece of this crystal. So its figures are unreliable, and none is given as a value.", "The remaining notes are on the crystal's structure and ground state.", "The magnetic order is undecided, since most of the net moment is that of Fe spins, alone or in chains or layers, on which the other spins' couplings largely cancel, and no order was obtained that differs only in that these alternate.", "A non-collinear magnetic order, of which none was calculated, is likely to be lower."], "on_the_method": {"known_error": "None applies, since it gives no value."}}, "run_times": {"this_property": ["The learned potential PET-OMat, first guess at the structure, which DFT may not use (23 atoms): 8 s on 4 vCPUs (Intel Xeon).", "The learned potential PET-OMat, screening and relaxations of candidate slabs, 4 runs: from 96 s (at most 96 atoms, 1 face) to 5.9 min (at most 96 atoms, 9 faces) on 16 vCPUs (Intel Xeon), summing to 13 min.", "r²SCAN+U relaxation in a fixed cell, 5 runs (spin-polarised, cell with vacuum): from 2.3 min (46 atoms, 8 k-points, 7 steps) to 19 min (115 atoms, 9 k-points, 8 steps) on 16 vCPUs (AMD EPYC), summing to 48 min.", "r²SCAN+U relaxation in a fixed cell, 2 runs (115 atoms, 20 k-points, spin-polarised, cell with vacuum): 17 min (6 steps) and 19 min (5 steps) on 32 vCPUs (AMD EPYC).", "r²SCAN+U single point, 14 runs (spin-polarised): from 14 s (23 atoms, 54 k-points) to 9.7 min (115 atoms, 9 k-points, cell with vacuum) on 16 vCPUs (AMD EPYC), summing to 45 min.", "r²SCAN+U single point, 5 runs (115 atoms, 42 k-points, spin-polarised, cell with vacuum): 17 to 22 min each on 32 vCPUs, summing to 99 min.", "r²SCAN+U single point with band energies, 2 runs (115 atoms, 42 k-points, bands at 17 k-points, spin-polarised, cell with vacuum): 22 min each on 32 vCPUs (AMD EPYC).", "r²SCAN+U single point with band energies (23 atoms, 36 k-points, bands at 1 k-point, spin-polarised): 18 s on 16 vCPUs (AMD EPYC).", "HSE06 single point with band energies (23 atoms, 36 k-points, bands at 4 k-points, spin-polarised): 2.4 min on 16 vCPUs (AMD EPYC).", "HSE06 single point (69 atoms, 9 k-points, spin-polarised, cell with vacuum): 15 min on 16 vCPUs (AMD EPYC).", "Together these used 128 vCPU-hours.", "These runs were for 4 cuts of its faces together."]}}